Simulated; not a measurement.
{"formula": "PbAlTeO6", "space_group": "P-31c", "property": "band gap", "method": {"name": "HSE06, without phonons or spin–orbit coupling, but for the values that name the coupling", "program": "dft", "known_error": "In our tests HSE06 closed several narrow gaps, of up to 0.3 eV, and an optical one of 0.75 eV. A zero can also be false where the real crystal has a lower symmetry."}, "notes": ["The calculation keeps the crystal's symmetry, so it could miss a gap that needs orbitals or charges to order, or atoms to pair."], "caution": "The crystal's structure or ground state is in some doubt; see the notes after the results.", "values": {"band_gap_eV": 0.0, "band_gap_with_spin_orbit_eV": 0.0}, "structure": {"cell": {"a": 5.094, "c": 9.899}, "sites": [["Pb", "2b", 0, 0, 0], ["Al", "2c", "1/3", "2/3", 0.25], ["Te", "2d", "2/3", "1/3", 0.25], ["O", "12i", 0.0029, 0.3745, 0.1444]], "relaxed_in": "r²SCAN", "starting_structure": "a calculated one from the Alexandria database"}, "ground_state": {"method": "r²SCAN", "program": "dft", "energy_above_hull_meV_per_atom": 43, "band_gap_eV": 0.0, "band_gap_with_spin_orbit_eV": 0.0, "magnetic_order": "none"}, "notes_on_the_results": {"notes": ["The valence and conduction bands overlap, by at least 0.52 eV.", "When HSE06 is made self-consistent with spin–orbit coupling, any gap is still under 0.05 eV.", "The remaining notes are on the crystal's structure and ground state.", "By the formula's charges, its Te has a partly filled s shell, so in the real crystal those ions may split into two valences and open a gap. In our tests BaBiO₃, SrBiO₃ and BiO₂ were metals with one Bi site, but had gaps in lower forms with two."]}, "run_times": {"this_property": ["HSE06 single point with band energies (18 atoms, 75 k-points, bands at 11 k-points): 32 s on 16 vCPUs (Intel Xeon).", "HSE06+SOC single point with band energies (18 atoms, 75 k-points, bands at 2 k-points): 4.5 min on 32 vCPUs (Intel Xeon).", "Together these used 2.5 vCPU-hours."]}}